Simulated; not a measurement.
{"guest": "F", "face": "Pd(100)", "about": "F in place of Pd, from the face inwards. That bears on whether it gathers at the face of a growing film of Pd, or is buried in it.", "method": "Plane-wave PAW DFT in VASP 6.6.1, with its usual datasets at 450 eV. rev-vdW-DF2 made the structures, from the proposals of the learned potential PET-MAD. RPBE, BEEF-vdW and r²SCAN+rVV10 are single points on those, with all lengths scaled to each one's own lattice. The face is an ideal one, in a small cell with no other defect, and energies are electronic unless they say otherwise. The slab is Pd48, 9.7 Å thick with its lowest 16 atoms held, in a cell of 0.61 nm² by 23.3 Å. Its k-mesh is 3×3 for structures and 5×5 for energies, which are extrapolated from a Gaussian smearing of 0.2 eV, and have a dipole correction. The slab's runs have no spin, and each state was tested for a magnet from one start in rev-vdW-DF2. Against rev-vdW-DF2's, lengths are +1.8% in RPBE, +1.8% in BEEF-vdW, -0.3% in r²SCAN+rVV10. The guest is counted from HF less ½ H2, in the gas, and the atom that it replaces from solid Pd.", "search": "One Pd atom was replaced in each of 3 of its planes. At each site, PET-MAD relaxed 32 starts up to 1.5 Å off the site, and DFT the lowest one or two that stayed within 2.4 Å of it and left the other atoms on theirs. Any structure in which whole planes of the film had slid was set aside, even if lower, since these values are for the unfaulted film. The guest may be lower between the atoms, on top of the face, or where a neighbour has filled the site, none of which is sought here, and nor is any barrier.", "known_errors": ["Our check against measurements, mostly quoted ones, had only lone atoms in pure metals, with no halogen and only two on a lattice site. It added the interstitials' zero-point energies. For the deepest H's energy against the enthalpy of solution in the bulk, in 14 cases (H), rev-vdW-DF2 was off by a mean 0.11 eV (24% of their mean size), and by 21% in the changes between them, which met our mark. The first figure is 42% in RPBE, 52% in BEEF-vdW and 23% in r²SCAN+rVV10. For the face's state against the deepest, beside the enthalpy of segregation, in 15 cases (C, S, Si and H), rev-vdW-DF2 was off by a mean 0.29 eV (23% of their mean size), and by 56% in the changes between them, which missed our mark. The first figure is 25% in RPBE, 25% in BEEF-vdW and 30% in r²SCAN+rVV10. Those on a lattice site were off by 0.70 eV (50%) and 0.75 eV (79%), against measurements that we had marked beforehand as weak.", "In random samples, the differences between a case's states and tops moved by a mean 0.01 eV (1% of their mean size) and at most 0.10 eV, in 174 cases, with two more k-points each way in rev-vdW-DF2. Lone atoms' formation energies then moved by a mean 0.01 eV (1% of their mean size) and at most 0.14 eV, in 171 cases. The Bader charges' grid wasn't tested.", "Our DFT code, a second code with its own datasets, differed on the energies between states and tops by a mean 0.02 eV (1% of their mean size) and at most 0.14 eV, in 122 cases, and in r²SCAN+rVV10 by a mean 0.02 eV (1% of their mean size) and at most 0.15 eV, in 122 cases. It didn't repeat the formation energies.", "On lattice sites, a larger slab moved those differences in rev-vdW-DF2 by a mean 0.11 eV (13% of their mean size) and at most 0.53 eV, in 18 cases, and the formation energies by a mean 0.09 eV (5% of their mean size) and at most 0.59 eV, in 20 cases.", "Between the atoms, a larger slab moved those differences in rev-vdW-DF2 by a mean 0.08 eV (4% of their mean size) and at most 0.37 eV, in 9 cases, and the formation energies by a mean 0.05 eV (4% of their mean size) and at most 0.20 eV, in 9 cases.", "With three times the starts, on the same potential, 1 of 119 states and 1 of 15 tops were new or over 0.05 eV lower."], "sites": [{"site_under_the_outermost_atoms_Å": 0.0, "outcome": "No minimum was found with the guest on that site. DFT's starts ended 2 with the guest over 2.4 Å from the site."}, {"site_under_the_outermost_atoms_Å": 1.9, "the_guest_lies": "in the site", "formation_energy_eV": {"rev-vdW-DF2": 2.7, "RPBE": 2.92, "BEEF-vdW": 2.53, "r²SCAN+rVV10": 2.58, "range": "0.39 eV, 15% of their mean size", "signs": "agree"}, "energy_over_that_at_3.9_Å_eV": {"rev-vdW-DF2": 0.06, "RPBE": 0.09, "BEEF-vdW": 0.07, "r²SCAN+rVV10": 0.07, "range": "0.03 eV, of values near zero", "signs": "agree"}, "in_rev-vdW-DF2": {"move_off_the_site_Å": 0.3, "height_over_the_clean_face's_outermost_atoms_Å": -2.23, "nearest_neighbours_Å": {"Pd": [2.56, 2.56, 2.57, 2.57, 2.76, 2.77, 2.77, 2.77, 2.89, 2.89, 2.89, 2.89]}, "bader_charge_e": -0.66, "largest_move_of_a_film_atom_Å": 0.08, "it_and_its_neighbours_Å": "F 0.00 0.00 -2.23; Pd -1.95 0.00 -3.89; Pd 0.01 1.95 -3.89; Pd 0.01 -1.96 -3.89; Pd 1.96 0.00 -3.89; Pd -1.94 1.95 -1.95; Pd -1.94 -1.95 -1.95; Pd 1.95 1.95 -1.95; Pd 1.95 -1.95 -1.95; Pd -1.91 0.00 -0.07; Pd 0.00 1.92 -0.07; Pd 0.00 -1.92 -0.07; Pd 1.92 0.00 -0.07"}}, {"site_under_the_outermost_atoms_Å": 3.9, "the_guest_lies": "in the site", "formation_energy_eV": {"rev-vdW-DF2": 2.64, "RPBE": 2.83, "BEEF-vdW": 2.46, "r²SCAN+rVV10": 2.51, "range": "0.37 eV, 14% of their mean size", "signs": "agree"}, "in_rev-vdW-DF2": {"move_off_the_site_Å": 0.11, "height_over_the_clean_face's_outermost_atoms_Å": -3.99, "nearest_neighbours_Å": {"Pd": [2.67, 2.68, 2.69, 2.69, 2.74, 2.75, 2.76, 2.77, 2.78, 2.78, 2.79, 2.79]}, "bader_charge_e": -0.66, "largest_move_of_a_film_atom_Å": 0.06, "it_and_its_neighbours_Å": "F 0.00 0.00 -3.99; Pd 1.93 0.01 -5.84; Pd -0.01 -1.94 -5.84; Pd -0.01 1.95 -5.84; Pd -1.96 0.01 -5.84; Pd 1.93 -1.94 -3.90; Pd 1.93 1.96 -3.90; Pd -1.96 -1.94 -3.90; Pd -1.96 1.96 -3.90; Pd 1.91 0.01 -1.98; Pd -0.01 -1.92 -1.98; Pd -1.94 0.01 -1.98; Pd -0.01 1.94 -1.98"}}], "doubts": ["Some of these results are doubtful; see the notes after them."], "notes_on_the_results": {"doubts": ["The state at 1.9 Å isn't the lowest that was found. A structure with the guest over 2.4 Å from the site lies 1.27 eV lower, in rev-vdW-DF2 on the structures' mesh, and such structures weren't sought for themselves."]}, "run_times": ["rev-vdW-DF2 single points on a crystal at several volumes in VASP (1 atoms): 374 s on 16 vCPUs (AMD EPYC).", "RPBE single points on a crystal at several volumes in VASP (1 atoms): 25 s on 16 vCPUs (AMD EPYC).", "BEEF-vdW single points on a crystal at several volumes in VASP (1 atoms): 225 s on 16 vCPUs (Intel Xeon).", "r²SCAN+rVV10 single points on a crystal at several volumes in VASP (1 atoms): 84 s on 16 vCPUs (AMD EPYC).", "a search with the learned potential PET-MAD, 4 runs (48 atoms): 47 to 53 s each on 16 vCPUs (AMD EPYC).", "rev-vdW-DF2 relaxation of a slab in VASP, with the learned potential PET-MAD choosing the steps, 7 runs (48 atoms): 357 to 1,489 s each on 16 vCPUs (AMD EPYC).", "rev-vdW-DF2 single point on a slab in VASP, with Bader's charges by critic2, 3 runs (48 atoms): 549 to 697 s each on 16 vCPUs (AMD EPYC, Intel Xeon).", "RPBE, BEEF-vdW and r²SCAN+rVV10 single points on a slab in VASP, 3 runs (48 atoms): 2,214 to 3,580 s each on 16 vCPUs (AMD EPYC).", "rev-vdW-DF2 test for spin in VASP, 3 runs (48 atoms): 1,107 to 1,514 s each on 16 vCPUs (AMD EPYC).", "rev-vdW-DF2 relaxation of a molecule, and its single points in four functionals, in VASP, 2 runs (2 atoms): 132 to 278 s each on 16 vCPUs (AMD EPYC, Intel Xeon)."]}